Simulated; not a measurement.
{"property": "nucleation of a metal on a surface: a small cluster, flat against heaped", "metal": "Mg", "atoms": 2, "substrate": "monolayer MoTe₂", "series": ["Mg clusters on monolayer MoTe₂, by the number of atoms", "Clusters of 2 atoms on monolayer MoTe₂, by the metal", "Clusters of 2 Mg atoms, by the substrate"], "slab": "It's one free-standing layer. Its cell has 48 atoms.", "method": "Plane-wave PAW DFT in our DFT code, with a dipole correction, a 2×2 k-mesh and 0.03 eV of Gaussian smearing, from which the energies are extrapolated to none. r²SCAN+rVV10 (cutoff 450 eV) chose the structures. PBEsol (420 eV) and rev-vdW-DF2 (420 eV) relaxed those again wherever they give a value, with no wider search. Each of these has its own lattice constant. HSE06+D3(BJ) (420 eV) gives single points on r²SCAN+rVV10's structures. In our DFT code each final energy had a search for lower electronic states with collinear spins, which doesn't try every magnetic order. There is no spin–orbit, zero-point or thermal term, and no vibrations were calculated. The free atom is in each method's lowest state, which needn't be the real atom's.", "search": "The learned potentials PET-MAD-S v1.6.0 and PET-OMat-S v1.0.0 (with D3) and a third one relaxed 350 random, grown and altered starts, and any that split or came within 4.3 Å of its periodic image was dropped. r²SCAN+rVV10 at 450 eV on a 1×1 k-mesh shifted off Γ began to relax 14 of their low structures, and went on with 8, of which 4 had the full settings. A potential also chose some of the relaxations' steps, but every structure here ends on DFT's own forces (at most 0.06 eV/Å, or 0.08 in the other relaxed methods).", "definitions": "A cluster is heaped if an atom sits on top of others, or stands over 1.2 Å above one and clearly further from the slab, so an upright one counts. Any other is called flat, and can be tilted, puckered or even three-dimensional. Either may be a saddle. One under which a bond of the slab has parted counts apart, as reacted. Reactions, alloying and defects weren't searched for. But for their difference, the energies are of the lower of flat and heaped, and a positive binding is a gain.", "known_errors": "This method missed our own marks against measurements. In r²SCAN+rVV10, dimers' binding on metals had a median error of 47% (0.09 eV; always guessing the measured median gives 34%), too strong in 6 of 14, with the right sign in 10 of 11 changes over 0.1 eV. Lone atoms' binding, nearly all on metals, had a median error of 26% (0.53 eV; always guessing the measured median gives 15%), too strong in 21 of 26, with the right sign in 48 of 62 changes over 0.1 eV. Whether the flat cluster of six is the lower gave the observed wetting in 50 of 59 pairs, and wrongly said 'wets' in 9 and 'does not wet' in 0, while guessing that metals alone are wetted gets 50. No nitride, silica or passivated face was among these. A search of twice the effort from another seed, on 25 random pairs of this sort, ended over 0.1 eV lower for 8 of 129 structures and as much higher for 1 (by at most 1.2 eV, or 11% of that one's binding against free atoms). It found 6 forms that the first hadn't, and missed 3. With a denser mesh (and a metal one layer thicker) or a wider sheet, the binding per atom of 12 clusters of four against free atoms moved by at most 0.09 eV (2%). Heaped less flat moved by at most 0.11 eV (10% of its mean size), but for one case whose new search missed the lowest heap, by 2.0 eV.", "energies_eV": {"heaped less flat, for the whole cluster (positive if flat is lower)": {"r²SCAN+rVV10": 0.29, "HSE06+D3(BJ)": 0.35}, "binding per atom, against lone adatoms": {"r²SCAN+rVV10": 0.19, "PBEsol": 0.19, "rev-vdW-DF2": 0.13}, "binding of the last atom, against a lone adatom": {"r²SCAN+rVV10": 0.39, "PBEsol": 0.38, "rev-vdW-DF2": 0.25}, "energy per atom over the bulk metal": {"r²SCAN+rVV10": 1.28, "PBEsol": 1.14, "rev-vdW-DF2": 0.95}, "binding per atom, against free atoms": {"r²SCAN+rVV10": 0.54, "PBEsol": 0.58, "rev-vdW-DF2": 0.42, "HSE06+D3(BJ)": 0.67}}, "agreement_on_the_sign": {"heaped less flat, for the whole cluster (positive if flat is lower)": "all 2 methods agree", "binding per atom, against lone adatoms": "all 4 methods agree"}, "changes_of_form": ["In PBEsol the heaped cluster became flat.", "In rev-vdW-DF2 the heaped cluster became flat."], "structures_in_r²SCAN+rVV10": {"surface_cell_ang": [[14.16, 0.0], [7.08, 12.26]], "flat": {"shape": "a line", "raised_atoms": 0, "distances_between_neighbours_ang": [3.1], "each_atom's_nearest_in_the_slab_ang": ["Te 3.15, Te 3.16, Te 3.36", "Te 3.15, Te 3.17, Te 3.34"], "heights_over_the_clean_slab's_highest_atom_but_H_ang": [2.48, 2.48], "largest_move_of_a_slab_atom_but_H_ang": 0.04, "bader_charge_e": 1.07, "atoms'_Hirshfeld_moments_muB": [0.0, 0.0], "moment_of_the_cell_muB": 0.0, "highest_filled_and_lowest_empty_level_on_the_mesh_from_the_vacuum_eV": [-4.07, -3.57], "binding_within_the_cluster_lifted_off_and_frozen_eV": 0.07, "binding_of_that_frozen_cluster_to_the_slab_eV": 1.0, "distance_to_its_periodic_image_ang": 11.1, "atoms_from_its_middle_ang": ["Mg -0.77 -1.35 0.00", "Mg 0.77 1.35 0.00"], "nearest_slab_atoms_ang": ["Te 0.99 -0.59 -2.50", "Te -0.82 2.51 -2.47", "Te -2.60 -0.58 -2.46", "Te 2.73 2.49 -2.46", "Te -0.81 -3.63 -2.46"]}, "heaped": {"shape": "a line", "raised_atoms": 1, "distances_between_neighbours_ang": [3.07], "each_atom's_nearest_in_the_slab_ang": ["Te 5.02", "Te 3.00, Te 3.00, Te 3.00"], "heights_over_the_clean_slab's_highest_atom_but_H_ang": [4.92, 2.18], "largest_move_of_a_slab_atom_but_H_ang": 0.04, "bader_charge_e": 0.89, "atoms'_Hirshfeld_moments_muB": [-0.3, -0.2], "moment_of_the_cell_muB": 0.0, "highest_filled_and_lowest_empty_level_on_the_mesh_from_the_vacuum_eV": [-3.63, -3.34], "binding_within_the_cluster_lifted_off_and_frozen_eV": 0.06, "binding_of_that_frozen_cluster_to_the_slab_eV": 0.73, "distance_to_its_periodic_image_ang": 13.1, "atoms_from_its_middle_ang": ["Mg -0.30 -0.62 1.37", "Mg 0.30 0.62 -1.37"], "nearest_slab_atoms_ang": ["Te 0.30 -1.43 -3.55", "Te -1.49 1.67 -3.54", "Te 2.10 1.67 -3.53"]}}, "states_in_HSE06+D3(BJ)": {"flat": {"moment_of_the_cell_muB": 0.0, "highest_filled_and_lowest_empty_level_on_the_mesh_from_the_vacuum_eV": [-4.14, -3.38]}, "heaped": {"moment_of_the_cell_muB": 0.0, "highest_filled_and_lowest_empty_level_on_the_mesh_from_the_vacuum_eV": [-3.78, -3.18]}, "clean slab": {"band_edges_from_the_vacuum_on_a_3x3_mesh_through_Gamma_eV": [-5.21, -3.7]}, "D3's_part_of_heaped_less_flat_which_can_jump_with_coordination_eV": 0.15}, "lone_adatom": {"binding_against_the_free_atom_eV": {"r²SCAN+rVV10": 0.35, "PBEsol": 0.39, "rev-vdW-DF2": 0.29}, "in_r²SCAN+rVV10": {"each_atom's_nearest_in_the_slab_ang": ["Te 3.19, Te 3.19, Te 3.24"], "heights_over_the_clean_slab's_highest_atom_but_H_ang": [2.47], "largest_move_of_a_slab_atom_but_H_ang": 0.05, "bader_charge_e": 0.54, "atoms'_Hirshfeld_moments_muB": [0.0], "moment_of_the_cell_muB": 0.0, "highest_filled_and_lowest_empty_level_on_the_mesh_from_the_vacuum_eV": [-4.36, -3.69]}}, "free_atom's_unpaired_electrons": {"r²SCAN+rVV10": 0.0, "PBEsol": 0.0, "rev-vdW-DF2": 0.0, "HSE06+D3(BJ)": 0.0, "r²SCAN+rVV10 in VASP": 0.0}, "bulk_metal_cohesive_energy_eV": {"r²SCAN+rVV10": 1.82, "PBEsol": 1.72, "rev-vdW-DF2": 1.37}, "clean_slab_in_r²SCAN+rVV10": {"band_edges_from_the_vacuum_on_a_3x3_mesh_through_Gamma_eV": [-5.07, -3.9]}, "run_times": ["relaxations with a learned potential, and not DFT, 6 runs (49 to 50 atoms): 1 to 5 s each on one shared H100.", "search for a cluster's structures on the learned potential PET-MAD-S v1.6.0, 2 runs (49 to 50 atoms): 41 to 140 s each on 8 vCPUs (Intel Xeon).", "search for a cluster's structures on the learned potential PET-OMat-S v1.0.0, 2 runs (49 to 50 atoms): 43 to 88 s each on 8 vCPUs (AMD EPYC, Intel Xeon).", "r²SCAN+rVV10 points of a first look at a cluster, in our DFT code, 9 runs (49 to 50 atoms): 10 to 18 s each on one H100.", "r²SCAN+rVV10 points of a first look at a cluster (first steps chosen on PET-MAD-S v1.6.0, corrected to them), in our DFT code, 5 runs (49 to 50 atoms): 16 to 19 s each on one H100.", "r²SCAN+rVV10 points of a first look at a cluster (first steps chosen on PET-OMat-S v1.0.0, corrected to them), in our DFT code, 7 runs (49 to 50 atoms): 16 to 27 s each on one H100.", "r²SCAN+rVV10 points that relax a cluster (first steps chosen on PET-OMat-S v1.0.0, corrected to them), in our DFT code, 4 runs (49 to 50 atoms): 13 to 23 s each on one H100.", "r²SCAN+rVV10 points that relax a cluster, in our DFT code, 3 runs (49 to 50 atoms): 11 to 15 s each on one H100.", "r²SCAN+rVV10 points that relax a cluster, with the search for lower states (first steps chosen on PET-OMat-S v1.0.0, corrected to them), in our DFT code, 4 runs (49 to 50 atoms): 30 to 86 s each on one H100.", "r²SCAN+rVV10 points that relax a cluster, with the search for lower states, in our DFT code, 2 runs (50 atoms): 24 to 27 s each on one H100.", "PBEsol points that relax a cluster, with the search for lower states (first steps chosen on PET-OMat-S v1.0.0, corrected to them), in our DFT code, 2 runs (50 atoms): 22 to 47 s each on one H100.", "rev-vdW-DF2 points that relax a cluster, with the search for lower states (first steps chosen on PET-OMat-S v1.0.0, corrected to them), in our DFT code, 2 runs (50 atoms): 25 to 58 s each on one H100.", "HSE06+D3(BJ) single point of a cluster on its slab, with the search for lower states, in our DFT code, 3 runs (49 to 50 atoms): 53 to 83 s each on one H100.", "r²SCAN+rVV10 single points of a cluster lifted off its slab, with the search for lower states, in our DFT code, 2 runs (2 atoms): 9 s each on one H100.", "r²SCAN+rVV10 scan of a sheet's lattice constant in our DFT code (3 atoms): 17 s on 8 vCPUs (AMD EPYC).", "r²SCAN+rVV10 relaxation of a clean slab in our DFT code (48 atoms): 267 s on 16 vCPUs (AMD EPYC).", "test of whether clusters break a slab's bonds, on the learned potential PET-MAD-S v1.6.0 (52 atoms): 39 s on 4 vCPUs (AMD EPYC).", "test of whether clusters break a slab's bonds, on the learned potential PET-OMat-S v1.0.0 (52 atoms): 35 s on 4 vCPUs (Intel Xeon).", "r²SCAN+rVV10 points that relax a cluster (first steps chosen on PET-MAD-S v1.6.0, corrected to them), in our DFT code, 2 runs (49 atoms): 15 to 17 s each on one H100.", "r²SCAN+rVV10 points that relax a cluster, with the search for lower states (first steps chosen on PET-MAD-S v1.6.0, corrected to them), in our DFT code (49 atoms): 29 s on one H100.", "PBEsol scan of a sheet's lattice constant in our DFT code (3 atoms): 17 s on 8 vCPUs (AMD EPYC).", "PBEsol relaxation of a clean slab in our DFT code, 2 runs (48 atoms): 13 to 83 s each on 16 vCPUs (AMD EPYC).", "PBEsol points that relax a cluster, with the search for lower states (first steps chosen on PET-MAD-S v1.6.0, corrected to them), in our DFT code (49 atoms): 20 s on one H100.", "rev-vdW-DF2 scan of a sheet's lattice constant in our DFT code (3 atoms): 22 s on 8 vCPUs (AMD EPYC).", "rev-vdW-DF2 relaxation of a clean slab in our DFT code, 2 runs (48 atoms): 18 to 296 s each on 16 vCPUs (AMD EPYC, Intel Xeon).", "rev-vdW-DF2 points that relax a cluster, with the search for lower states (first steps chosen on PET-MAD-S v1.6.0, corrected to them), in our DFT code (49 atoms): 25 s on one H100.", "r²SCAN+rVV10 single point of a clean slab, with the search for lower states, in our DFT code (48 atoms): 233 s on 16 vCPUs (AMD EPYC).", "r²SCAN+rVV10 states of a free atom in our DFT code (1 atoms): 36 s on 8 vCPUs (AMD EPYC).", "r²SCAN+rVV10 relaxation of a bulk metal in our DFT code (2 atoms): 15 s on 8 vCPUs (AMD EPYC).", "r²SCAN+rVV10 single point of a clean slab, for its band edges, in our DFT code (48 atoms): 7 s on one H200.", "PBEsol single point of a clean slab, with the search for lower states, in our DFT code (48 atoms): 52 s on 16 vCPUs (AMD EPYC).", "PBEsol states of a free atom in our DFT code (1 atoms): 6 s on 8 vCPUs (AMD EPYC).", "PBEsol relaxation of a bulk metal in our DFT code (2 atoms): 7 s on 8 vCPUs (AMD EPYC).", "rev-vdW-DF2 single point of a clean slab, with the search for lower states, in our DFT code (48 atoms): 66 s on 16 vCPUs (AMD EPYC).", "rev-vdW-DF2 states of a free atom in our DFT code (1 atoms): 15 s on 8 vCPUs (AMD EPYC).", "rev-vdW-DF2 relaxation of a bulk metal in our DFT code (2 atoms): 13 s on 8 vCPUs (AMD EPYC).", "HSE06+D3(BJ) single point of a clean slab, with the search for lower states, in our DFT code (48 atoms): 43 s on one H200.", "HSE06+D3(BJ) states of a free atom in our DFT code (1 atoms): 37 s on 8 vCPUs (AMD EPYC 9755).", "HSE06+D3(BJ) single point of a clean slab, for its band edges, in our DFT code (48 atoms): 14 s on one H200."]}